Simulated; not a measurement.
{"formula": "Rb6Si10O23", "space_group": "Amm2", "property": "spin–orbit splittings at the band edges", "method": {"name": "r²SCAN with spin–orbit coupling", "program": "dft", "known_error": "In our tests on 11 semiconductors with no atom heavier than tellurium, r²SCAN's split-off energies were typically 5% under the measured ones (in Carrier and Wei, arXiv:cond-mat/0403409), while its gaps are usually too narrow, and its spin splittings have had only one test against measurement (Sakano et al., arXiv:1205.3005)."}, "notes": ["The bands, and so the gap, were made self-consistent with spin–orbit coupling, with no atom moved.", "Coordinates of k are in the reciprocal axes of the conventional cell.", "The remaining notes are on the crystal's structure and ground state.", "The gap in r²SCAN is typically 20 to 30% too narrow, by our tests."], "structure": {"cell": {"a": 8.06, "b": 16.308, "c": 9.344}, "sites": [["Rb", "2a", 0, 0, 0], ["Rb", "2b", 0.5, 0, 0.0076], ["Rb", "4d", 0, 0.1215, 0.6356], ["Rb", "4e", 0.5, 0.1189, 0.6487], ["Si", "4c", 0.1997, 0, 0.3559], ["Si", "8f", 0.1906, 0.1955, 0.9734], ["Si", "8f", 0.3119, 0.1731, 0.2745], ["O", "2a", 0, 0, 0.3256], ["O", "4c", 0.2481, 0, 0.5184], ["O", "4d", 0, 0.1872, 0.0346], ["O", "4e", 0.5, 0.1854, 0.3337], ["O", "8f", 0.1906, 0.2147, 0.3906], ["O", "8f", 0.2493, 0.1208, 0.881], ["O", "8f", 0.2705, 0.077, 0.2582], ["O", "8f", 0.2999, 0.2159, 0.1191]], "relaxed_in": "r²SCAN", "starting_structure": "a measured one from the Crystallography Open Database"}, "values": {"r²SCAN_gap_without_the_coupling_eV": 5.13, "r²SCAN_gap_with_the_coupling_eV": 5.13, "valence_top_at": "near k = (0.5, 0.72, 0.06)", "conduction_bottom_at": "Γ", "valence_spin_splitting_meV": 2, "valence_spin_splitting_coefficient_α_eV_Å": "under 0.05", "conduction_spin_splitting_meV": 0, "conduction_spin_splitting_coefficient_α_eV_Å": "under 0.05"}, "ground_state": {"method": "r²SCAN", "program": "dft", "energy_above_hull_meV_per_atom": 0, "magnetic_order": "none"}, "notes_on_the_results": {"notes": ["Without the coupling, neither edge is a threefold level that lies clear of the other bands, so no split-off energy is given.", "Spins at the valence edge: the band's two branches lie 2.5 meV apart. The edge lies 0.113 Å⁻¹ from the zone-boundary point k = (0.5, 1, 0), where time reversal makes them meet, and under 1 meV higher than the band there. Near that point they have no splitting that is linear in k, or one with a coefficient under 0.05 eV Å. The fit gives about 0.016, which is too small to be resolved here.", "Spins at the conduction edge: the band's two branches lie within 1 meV of each other. Near Γ they have no splitting that is linear in k, or one with a coefficient under 0.05 eV Å."]}, "run_times": {"this_property": ["r²SCAN+SOC single point with band energies (39 atoms, 16 k-points, with a search for the band edges over many further k-points): 3.0 min on 16 vCPUs (AMD EPYC)."]}}